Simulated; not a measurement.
{"formula": "MgMn6Ge6", "space_group": "Immm", "property": "relaxed structure and formation energy", "method": {"name": "r²SCAN", "program": "dft", "known_error": "On magnetic metals in our tests, it missed measured formation enthalpies by 0.08 eV per atom and volumes by 2% on average. Its competing phases and elements may have used any of our builds. Put on one zero, their energies agreed within 0.13 meV per atom in nine of ten, but about one magnetic run in fifty ended in another state."}, "notes": ["A learned potential took the relaxation's first steps, and DFT finished it. No distortion of lower symmetry was looked for, except any that an order of spins or orbitals brings, so the crystal may be unstable against one.", "The hull is built from a list of measured and predicted phases of these elements, in the same method. Most of those were relaxed by a learned potential and then loosely by DFT, which in a few left the potential's cell as it was.", "In our tests the cohesive energies of 22 transition metals missed by 0.4 eV per atom on average, and a compound carries its elements' errors in proportion.", "The states at the Fermi level are averaged over about 0.1 eV.", "A label such as Mn1 counts that element's sites, in the structure's order.", "The formation energy is relative to hcp Mg, antiferromagnetic δ-Mn (lower in r²SCAN than its usual form) and diamond Ge.", "A non-collinear magnetic order, of which none was calculated, may be lower.", "r²SCAN can give a metal moments that are too large, or that the real one lacks, and can choose the wrong order.", "r²SCAN's large moments on Mn made several metals' volumes over 5% too large in our tests."], "caution": "Some of these results are doubtful; see the notes after them.", "structure": {"cell": {"a": 5.274, "b": 8.1, "c": 9.108}, "sites": [["Mg", "2a", 0, 0, 0], ["Mn", "4h", 0, 0.247, 0.5], ["Mn", "8k", 0.25, 0.25, 0.25], ["Ge", "4g", 0, 0.3387, 0], ["Ge", "4i", 0, 0, 0.3286], ["Ge", "4j", 0.5, 0, 0.1669]], "relaxed_in": "r²SCAN", "before_relaxation": {"source": "a calculated one from the Alexandria database", "space_group": "Immm", "cell": {"a": 5.162, "b": 8.032, "c": 8.953}, "sites": [["Mg", "2a", 0, 0, 0], ["Mn", "4h", 0, 0.2482, 0.5], ["Mn", "8k", 0.25, 0.25, 0.25], ["Ge", "4g", 0, 0.3365, 0], ["Ge", "4i", 0, 0, 0.3334], ["Ge", "4j", 0.5, 0, 0.167]]}}, "values": {"formation_energy_eV_per_atom": -0.13, "energy_above_hull_meV_per_atom": 59, "cohesive_energy_eV_per_atom": 3.54, "band_gap_eV": 0.0, "states_at_fermi_level_per_eV_per_atom": 0.35, "unenhanced_sommerfeld_coefficient_mJ_per_K2_per_mol_of_atoms": 0.83, "density_g_per_cm3": 6.74, "volume_Å3_per_atom": 14.96, "magnetic_order": "antiferromagnetic", "kind_of_order_is_decided_in_this_method": false, "net_moment_μB_per_formula_unit": 0.0, "dimensions_of_bonding": 3, "is_polar": false, "nearest_neighbours_Å": {"Mn–Ge": 2.52, "Ge–Ge": 2.61, "Mg–Ge": 2.74}, "neighbours": {"Mg": "8 Ge (2 at 2.74, 2 at 2.99 and 4 at 3.04 Å)", "Mn1": "6 Ge (2 at 2.54, 2 at 2.55 and 2 at 2.73 Å) and 4 Mn at 2.63 Å", "Mn2": "6 Ge (2 at 2.52, 2 at 2.53 and 2 at 2.73 Å) and 4 Mn (2 at 2.63 and 2 at 2.64 Å)", "Ge1": "1 Ge at 2.61 Å, 6 Mn at 2.73 Å and 1 Mg at 2.74 Å", "Ge2": "6 Mn (4 at 2.52 and 2 at 2.54 Å), 1 Mg at 2.99 Å and 2 Ge at 3.02 Å", "Ge3": "6 Mn (4 at 2.53 and 2 at 2.55 Å), 3 Ge (2 at 3.02 and 1 at 3.04 Å) and 2 Mg at 3.04 Å"}, "shortest_distances_of_other_pairs_Å": {"Mg–Mn": 3.32}, "lowest_mixture_of_other_formulas": [{"formula": "Mn5Ge3", "space_group": "P6_3/mcm", "share_of_atoms": 0.615, "formation_energy_eV_per_atom": -0.193, "structure_is_from": "the Materials Project"}, {"formula": "MgMnGe", "space_group": "P4/nmm", "share_of_atoms": 0.231, "formation_energy_eV_per_atom": -0.302, "structure_is_from": "the Materials Project"}, {"formula": "Ge", "share_of_atoms": 0.154}], "energy_above_that_mixture_meV_per_atom": 59}, "measured": ["Measured on MgMn6Ge6 (P6/mmm): saturation moment per atom 0.9385 μB (polycrystal, in a saturating field, 5 K, magnetisation at 9 T)."], "notes_on_the_results": {"notes": ["Another structure of this formula, one from the Materials Project in space group P6/mmm, lies 2 meV per atom below the crystal, which counts as a tie, and its volume is about 4% smaller.", "The relaxed crystal is itself among the listed phases, one from Alexandria.", "The magnetic order is undecided, since the lowest states are too close to rank with confidence.", "In its magnetic order, a distortion shifts atoms by up to 0.03 Å, which is averaged out in the structure that is given."]}, "run_times": {"relaxation_and_ground_state": ["The learned potential PET-OMat, first guess at the structure, which DFT may not use (13 atoms): 12 s on 4 vCPUs (AMD EPYC).", "r²SCAN single point, 3 runs (13 atoms): from 16 s to 25 s (both of those: 45 k-points, spin-polarised) on 4 vCPUs (AMD EPYC), summing to 57 s.", "r²SCAN single point, 31 runs (spin-polarised): from 10 s (13 atoms, 256 k-points, light settings) to 43 s (26 atoms, 270 k-points) on 16 vCPUs (AMD EPYC), summing to 10 min.", "r²SCAN relaxation, 7 runs (spin-polarised): from 24 s (13 atoms, 192 k-points, 6 steps) to 1.8 min (26 atoms, 108 k-points, 8 steps) on 16 vCPUs (AMD EPYC), summing to 5.0 min.", "r²SCAN single point with band energies (26 atoms, 270 k-points, bands at 135 k-points, spin-polarised): 2.5 min on 16 vCPUs (AMD EPYC).", "Together these used 4.8 vCPU-hours."]}}